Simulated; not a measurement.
{"formula": "TaB2", "space_group": "P6/mmm", "property": "sound speeds, the Debye temperature, and rough estimates of the thermal conductivity", "method": {"name": "Christoffel's equation for sound, starting from the crystal as relaxed in r²SCAN+D3", "program": "dft", "run_in": "r²SCAN+D3", "by_quantity": ["Debye temperature, longitudinal speed of sound, transverse speed of sound: r²SCAN+D3, from the elastic constants"], "in_general": "The elastic constants, from strained cells in the ground state's own method, give the speeds and the Debye temperature. Cahill's model gives the conductivity of a glass, and Slack's formula a rough one for the crystal, with no scattering calculated and the anharmonicity guessed from Poisson's ratio. In our test on 51 measured crystals, with r²SCAN's elastic constants, Slack's was typically off by a factor of 2.6, either way. The ground state's own program gives the stresses. Our own scripts fit the elastic constants to them, and apply the published formulas."}, "structure": {"cell": {"a": 3.08, "c": 3.289}, "sites": [["Ta", "1a", 0, 0, 0], ["B", "2d", "1/3", "2/3", 0.5]], "relaxed_in": "r²SCAN+D3", "starting_structure": "a measured one from the Crystallography Open Database"}, "values": {"longitudinal_sound_speed_of_a_polycrystal_in_km/s": 7.01, "shear_sound_speed_of_a_polycrystal_in_km/s": 4.15, "Debye_mean_of_the_sound_speeds_in_km/s": 4.58, "highest_sound_speed_in_any_direction_in_km/s": 7.22, "lowest_sound_speed_in_any_direction_in_km/s": 3.61, "acoustic_impedance_of_a_polycrystal_in_MRayl": 87.2, "Debye_temperature_from_the_elastic_constants_in_K": 655, "least_lattice_thermal_conductivity_at_300_K_by_Cahill's_model_in_W/(m_K)": 1.51, "lattice_thermal_conductivity_at_300_K_by_Slack's_formula_in_W/(m_K)": null}, "notes_on_the_results": {"notes": ["Sound, from the elastic constants by the DFT code's r²SCAN+D3: in a polycrystal 7.01 km/s lengthwise and 4.15 in shear, from a bulk modulus of 325 GPa, a shear modulus of 214 GPa and a density of 12.45 g/cm³. Its acoustic impedance is 87.2 MRayl.", "The three waves' speeds in km/s are 7.18, 4.45 and 4.31 along a; 6.15, 4.31 and 4.31 along c. Over all directions they range from 3.61 to 7.22.", "Debye temperature: 655 K, from a mean speed of 4.58 km/s, which is over the single crystal's directions and weights the slowest waves most.", "Cahill's model gives 1.51 W/(m K) at 300 K for the conductivity that its lattice would have as a glass, which is roughly the least that it could have.", "In r²SCAN+D3 it is a metal, whose electrons carry and scatter heat, so Slack's estimate is left out."]}, "run_times": {"this_calculation": ["r²SCAN+D3 relaxation in a fixed cell for the elastic constants, 4 runs (3 atoms, 12,672 k-points): from 3 s (1 step) to 80 s (3 steps) on 16 vCPUs (Intel Xeon), summing to 2.3 min."]}}